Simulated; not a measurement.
{"formula": "AgCd2GaSe4", "space_group": "Cm", "property": "relaxed structure and formation energy", "method": {"name": "r²SCAN+rVV10", "program": "dft", "known_error": "On compounds with a large volume per atom in our tests, it missed measured formation enthalpies by 0.06 eV per atom and volumes by 1.7% on average. Its competing phases and elements may have used one too. Put on one zero, their energies agreed within 0.13 meV per atom in nine of ten, but about one magnetic run in fifty ended in another state."}, "notes": ["A learned potential took the relaxation's first steps, and DFT finished it. No distortion of lower symmetry was looked for, except any that an order of spins or orbitals brings, so the crystal may be unstable against one.", "The hull is built from a list of measured and predicted phases of these elements, in the same method. Most of those were relaxed by a learned potential and then loosely by DFT, which in a few left the potential's cell as it was.", "In our tests the cohesive energies of 22 transition metals missed by 0.4 eV per atom on average, and a compound carries its elements' errors in proportion.", "A label such as Cd1 counts that element's sites, in the structure's order.", "The formation energy is relative to fcc Ag, hcp Cd, α-Ga and trigonal Se.", "The relaxed crystal is itself among the listed phases, one from the Materials Project.", "r²SCAN+rVV10 puts Cu's and Ag's filled d levels too high, so such a compound's gap is typically 0.6 to 1.1 eV too narrow, and can close."], "caution": "Some of these results are doubtful; see the notes after them.", "structure": {"cell": {"a": 15.322, "b": 4.169, "c": 7.362, "beta": 115.85}, "sites": [["Ag", "2a", 0, 0, 0], ["Cd", "2a", 0.2301, 0, 0.8917], ["Cd", "2a", 0.7533, 0, 0.4414], ["Ga", "2a", 0.4923, 0, 0.4619], ["Se", "2a", 0.0377, 0, 0.6782], ["Se", "2a", 0.3154, 0, 0.3036], ["Se", "2a", 0.5635, 0, 0.2344], ["Se", "2a", 0.8103, 0, 0.8243]], "relaxed_in": "r²SCAN+rVV10", "before_relaxation": {"source": "a calculated one from the Materials Project", "space_group": "Cm", "cell": {"a": 15.723, "b": 4.248, "c": 7.51, "beta": 116.71}, "sites": [["Ag", "2a", 0, 0, 0], ["Cd", "2a", 0.2442, 0, 0.9013], ["Cd", "2a", 0.7482, 0, 0.4229], ["Ga", "2a", 0.4988, 0, 0.4798], ["Se", "2a", 0.0485, 0, 0.6962], ["Se", "2a", 0.3204, 0, 0.3101], ["Se", "2a", 0.559, 0, 0.234], ["Se", "2a", 0.812, 0, 0.809]]}}, "values": {"formation_energy_eV_per_atom": -0.571, "energy_above_hull_meV_per_atom": 50, "cohesive_energy_eV_per_atom": 3.03, "band_gap_eV": 0.12, "gap_is_direct": true, "least_direct_gap_eV": 0.12, "density_g_per_cm3": 5.64, "volume_Å3_per_atom": 26.45, "magnetic_order": "none", "dimensions_of_bonding": 3, "is_polar": true, "nearest_neighbours_Å": {"Ga–Se": 2.36, "Cd–Se": 2.56, "Ag–Se": 2.61}, "neighbours": {"Ag": "4 Se (2 at 2.61, 1 at 2.62 and 1 at 2.67 Å) [AgSe₄ tetrahedron, angles 101 to 115°]", "Cd1 and Cd2": "4 Se at 2.56 to 2.73 Å [CdSe₄ tetrahedron, angles 100 to 122°]", "Ga": "4 Se (1 at 2.36, 1 at 2.44 and 2 at 2.53 Å) [GaSe₄ tetrahedron, angles 104 to 115°]", "Se1": "2 Ga at 2.53 Å, 1 Cd at 2.67 Å and 1 Ag at 2.67 Å", "Se2": "1 Ga at 2.44 Å and 3 Cd (2 at 2.67 and 1 at 2.73 Å)", "Se3": "1 Ga at 2.36 Å, 2 Ag at 2.61 Å and 1 Cd at 2.63 Å", "Se4": "3 Cd (1 at 2.56 and 2 at 2.57 Å) and 1 Ag at 2.62 Å"}, "shortest_distances_of_other_pairs_Å": {"Ag–Cd": 3.94}, "lowest_mixture_of_other_formulas": [{"formula": "CdSe", "space_group": "P6_3mc", "share_of_atoms": 0.5, "formation_energy_eV_per_atom": -0.726, "structure_is_from": "the Materials Project"}, {"formula": "AgGaSe2", "space_group": "I-42d", "share_of_atoms": 0.5, "formation_energy_eV_per_atom": -0.515, "structure_is_from": "the Materials Project"}], "energy_above_that_mixture_meV_per_atom": 50}, "measured": ["Measured on AgCd2GaSe4 (phase not stated): band gap 1.7 eV (293 K, approximate value).", "Measured on Cd2GaAgSe4 (Pmn21): band gap 1.7 eV (293 K, optical absorption edge).", "Measured on AgCd2GaSe4 (phase not stated): band gap 1.74 eV (77 K, approximate value).", "Measured on AgCd2GaSe4 (orthorhombic wurtzite superstructure): density 5.763 g/cm³ (calculated from lattice parameters)."], "notes_on_the_results": {"notes": ["With a gap as narrow as this crystal's, r²SCAN+rVV10 can put the wrong valley lowest, as it does in Ge.", "Through its 4 Se, Ag shares corners with 2 Ag (Ag–Se–Ag 106°), 6 Cd and 4 Ga. Through its 4 Se, each Cd shares corners with 3 Ag, 6 Cd (Cd–Se–Cd 103 to 110°) and 3 Ga. Through its 4 Se, Ga shares corners with 4 Ag, 6 Cd and 2 Ga (Ga–Se–Ga 111°).", "Another structure of this formula, one from Alexandria in space group I-42m, lies 48 meV per atom below the crystal. That structure has a formation energy of −0.619 eV per atom and 26.4 Å³ per atom, and is listed with 8 atoms in its primitive cell. On its own mesh of k-points, that structure's gap is 0.9 eV in r²SCAN+rVV10 (a full calculation, which looks between those k-points, may find it up to 1 eV narrower, or closed).", "No moments survive from a start with parallel spins.", "The band gap is direct, at Γ."]}, "run_times": {"relaxation_and_ground_state": ["The learned potential PET-MAD, first guess at the structure, which DFT may not use (8 atoms): 10 s on 4 vCPUs (AMD EPYC).", "r²SCAN+rVV10 single point, 5 runs (8 atoms): from 7 s (60 k-points, spin-polarised, light settings) to 36 s (200 k-points) on 4 vCPUs, summing to 96 s.", "r²SCAN+rVV10 relaxation (8 atoms, 200 k-points, 7 steps): 46 s on 4 vCPUs (AMD EPYC 9R45).", "r²SCAN+rVV10 single point with band energies (8 atoms, 120 k-points, bands at 180 k-points): 16 s on 16 vCPUs (AMD EPYC).", "r²SCAN+rVV10 single point with band energies, 2 runs (8 atoms, 120 k-points, bands at 5 k-points): 18 to 19 s each on 4 vCPUs (AMD EPYC).", "Together these used 17 vCPU-minutes."]}}